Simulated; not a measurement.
{"formula": "Bi2AlCrO6", "space_group": "R3", "property": "altermagnetism and spin splitting", "method": {"name": "r²SCAN+U (U = 1 eV on Cr)", "program": "dft", "known_error": "Its classing of a given order agreed with a second analysis for all 137 antiferromagnets in our tests, so it is as sure as the calculated order and structure."}, "notes": ["These values belong to the calculated collinear order, which may well not be the real one, and another order would have others.", "The values leave out spin–orbit coupling.", "The remaining notes are on the crystal's structure and ground state.", "In our tests on oxides, the gap in r²SCAN with a U missed measured ones by 0.5 eV on average, and was about as often too wide as too narrow.", "With spin–orbit coupling a gap in r²SCAN+U is usually too narrow, so it needn't be nearer the real one than the gap without.", "r²SCAN+U can choose the wrong magnetic order, or give one to a crystal that really has none."], "values": {"is_altermagnet": false, "largest_spin_moment_within_a_sphere_μB": 2.41}, "structure": {"cell": {"a": 5.449, "c": 13.479}, "sites": [["Bi", "3a", 0, 0, 0], ["Bi", "3a", 0, 0, 0.4988], ["Al", "3a", 0, 0, 0.2235], ["Cr", "3a", 0, 0, 0.7219], ["O", "9b", 0.1171, 0.3399, 0.2932], ["O", "9b", 0.1217, 0.7676, 0.796]], "relaxed_in": "r²SCAN+U (U = 1 eV on Cr)", "starting_structure": "a calculated one from the Alexandria database"}, "ground_state": {"method": "r²SCAN+U", "program": "dft", "energy_above_hull_meV_per_atom": 39, "magnetic_order": "antiferromagnetic"}, "notes_on_the_results": {"notes": ["In the calculated order, spins are parallel out to 5.45 Å, and opposed in all of the Cr–Cr pairs at 5.48 Å and in all at 7.73 Å. The real crystal's pattern can be another.", "It isn't an altermagnet, since a translation takes one spin's atoms to the other's, which makes the two spins' bands the same at every k-point. None of the orders that were searched is one."]}}